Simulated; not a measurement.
{"formula": "Sr2AlGeP", "space_group": "P2_1/m", "property": "point defect", "of": {"defect": "C on P's site"}, "method": {"name": "r²SCAN+rVV10 supercell at one k-point, searched from several starting structures in PBEsol, corrected for its size, and set against HSE06's band edges", "program": "VASP 6.6.1, with our DFT code for the band edges and the permittivity, and pydefect 0.10.1 for the correction", "known_error": "Twenty-four acceptors' levels were 0.26 eV from measured ones on average, and mostly too deep; formation energies were 0.5 eV off for Schottky and Frenkel pairs, nearly all in halides, and a like calculation of neutral oxygen vacancies was 0.8 eV off."}, "notes": ["Charges from +1 to −1 were calculated, in a supercell of 50 atoms whose images lie 10.9 Å apart. There, at one mean-value k-point, away from Γ, VASP relaxed nine defect structures with PBEsol, and then, with r²SCAN+rVV10, the best at each charge that the defect held. A relaxation stops, often at its first step in the second functional, once it is predicted to gain under 4 meV more in the first or 8 meV in the second, and that gain is counted. One that runs out of steps may have up to 50 meV left. The size correction (after Kumagai and Oba) uses a static permittivity of 17 to 22 by axis."], "caution": "Some of these results are doubtful; see the notes after them.", "values": {"host_band_gap_eV": 0.68, "stable_charges": [0, -1], "transition_levels": [{"charges": "0/-1", "above_valence_band_eV": 0.28, "below_conduction_band_eV": 0.4}], "formation_energy_with_fermi_level_at_valence_band_top_eV": {"+1": 2.48, "0": 1.72, "-1": 2.0}, "formation_energy_with_fermi_level_in_mid_gap_eV": 1.66, "growth_for_these_energies": {"favours_the_defect": "most", "chemical_potentials_from_elements_at_0_K_eV": {"C": -0.22, "P": -2.02}, "in_equilibrium_with": ["the phases into which the crystal would decompose, in its place", "solid Sr₃Al₂Ge₂ from the Materials Project", "solid Sr₃AlP₃ (structure by analogy)", "solid SrGe from the Materials Project", "solid SrAlGe (structure by analogy)", "solid Al₄C₃ from the Materials Project"]}, "unpaired_electrons": {"0": 1, "-1": 0}, "capture_of_a_carrier": {"charge_before": 0, "captures": "electron", "zero_phonon_line_eV": 0.4, "relaxation_energy_eV": 0.25, "mean_phonon_energy_meV": 24, "huang_rhys_factor": 10.6, "classical_barrier_to_nonradiative_capture_eV": 0.02, "emission_peak_if_radiative_eV": null, "emission_width_at_300_K_eV": null}}, "structure": {"cell": {"a": 7.521, "b": 4.246, "c": 9.296, "beta": 107.16}, "sites": [["Sr", "2e", 0.176, 0.25, 0.4004], ["Sr", "2e", 0.2295, 0.25, 0.9625], ["Al", "2e", 0.5078, 0.25, 0.7311], ["Ge", "2e", 0.6812, 0.25, 0.3031], ["P", "2e", 0.8235, 0.25, 0.8238]], "relaxed_in": "r²SCAN+rVV10", "starting_structure": "a calculated one from the Alexandria database"}, "ground_state": {"method": "r²SCAN+rVV10", "program": "our DFT code", "energy_above_hull_meV_per_atom": 47, "magnetic_order": "none"}, "notes_on_the_results": {"notes": ["Aligned by the mean electrostatic potential, HSE06's valence-band top lies 0.20 eV below r²SCAN+rVV10's, and its conduction-band bottom 0.09 eV above r²SCAN+rVV10's, whose gap is 0.40 eV with the supercell's settings. Unless it is said below, a deep level stays put while those edges move, so its depth changes by that edge's shift.", "At a charge of −1, it has 1 Al at 1.91 Å and 5 Sr at 2.70 to 2.82 Å, where P had 1 Al at 2.27 Å and 5 Sr at 2.94 to 3.01 Å. At a charge of 0, with one unpaired electron and 62% of the atoms' spin on one C, it has 1 Al at 1.92 Å and 5 Sr at 2.82 to 2.91 Å, where P had 1 Al at 2.27 Å and 5 Sr at 2.94 to 3.01 Å.", "These energies put the crystal 47 meV per atom above its competing phases of other formulas, so it is taken as level with them, which narrows the chemical potentials' range or fixes them.", "At a charge of 0 the defect can capture an electron from the conduction-band bottom, which frees 0.40 eV. The atoms then move, by 2.3 amu^½ Å in mass-weighted distance, and give 0.25 eV to phonons, so the emission peaks at 0.15 eV. Of that relaxation, 0.07 eV is the correction for the cell's size, mostly for the ions' polarisation beyond it. The motion and its forces are only those within the cell. By the forces that set off that motion, the phonons' mean energy is 24 meV, and so the Huang–Rhys factor is 11. That makes the band 0.18 eV wide at half its height in the cold, and 0.28 eV at 300 K. The two states' parabolas cross 0.02 eV up, which is the classical barrier to capture without light. Any error in HSE06's gap passes into these energies. Stiff modes rule the phonons' mean energy, so the Huang–Rhys factor is a lower bound. By these energies so much of what the capture frees goes to phonons that it would hardly give light, so its peak and width are only for information. In our tests in GaN, this method's emission peaks were 0.15 to 0.9 eV too low.", "At a charge of +1, where it isn't stable, the last carriers may be the band's own, which only so small a cell holds near the defect. Only the nearest neighbours are listed, so longer bonds may be left out.", "The remaining notes are on the crystal's structure and ground state.", "In r²SCAN+rVV10, a gap as narrow as this crystal's is often half the real one, or less."]}, "run_times": {"this_property": ["Our DFT code, r²SCAN single point, 2 runs (10 atoms): 9 s (36 k-points) and 24 s (144 k-points) on 4 vCPUs (AMD EPYC).", "Our DFT code, r²SCAN single point with band energies (10 atoms, 84 k-points, bands at 142 k-points): 16 s on 16 vCPUs (AMD EPYC).", "Our DFT code, r²SCAN single point with band energies, 3 runs (10 atoms, 84 k-points): from 18 s to 19 s (both of those: bands at 30 k-points) on 4 vCPUs (AMD EPYC), summing to 55 s.", "Our DFT code, HSE06 single point with band energies (10 atoms, 48 k-points, bands at 4 k-points): 1.9 min on 16 vCPUs (Intel Xeon).", "Our DFT code, r²SCAN single point with band energies (10 atoms, 72 k-points, bands at 4 k-points): 12 s on 4 vCPUs (Intel Xeon).", "Our DFT code, r²SCAN DFPT Γ-point phonons, permittivity and Born charges with their ground state (10 atoms, 84 k-points, 360-point k-mesh for the density and further k-points of its own for the field's response): 4.4 min on 16 vCPUs (Intel Xeon).", "pydefect, finite-size charge corrections, 17 runs: 2 to 4 s each on 4 vCPUs, summing to 44 s.", "Its runs, timed or not, include those on the perfect crystal, and any on an element, but not those behind its hull of competing phases."]}}